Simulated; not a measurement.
{"formula": "PaS2Cl", "space_group": "Cmcm", "property": "refractive index and optical absorption", "method": {"name": "r²SCAN+rVV10 by independent particles, moved to HSE06's gap, without excitons, local fields, phonons or spin–orbit coupling", "program": "dft", "known_error": "In our tests on 54 crystals with direct gaps over 1.2 eV, it missed the refractive index measured below the gap by 3% on average, while Abbe numbers were about a quarter too high, and absorption near the edge was often only half the measured."}, "notes": ["The onsets share the error of HSE06's gap. In our three tests on gaps that end in an empty f level, HSE06 without spin–orbit coupling lay 0 to 1.1 eV above the measured optical gap.", "The remaining notes are on the crystal's structure and ground state.", "Few compounds of Pa have been made, so a missing competing phase is likelier than usual."], "caution": "Some of these results are doubtful; see the notes after them.", "values": {"refractive_index_at_long_wavelengths": 2.98, "electronic_permittivity": 8.98, "refractive_index_at_589_nm": 3.31, "refractive_index_at_589_nm_by_polarisation": {"along a": 3.43, "along b": 2.83, "along c": 3.69}, "birefringence_at_long_wavelengths": 0.858, "birefringence_at_589_nm": 0.857, "abbe_number": null, "onset_of_direct_absorption_at_1_per_μm_eV": 1.37, "onset_above_band_gap_eV": 0.22, "onset_of_direct_absorption_at_10_per_μm_eV": 2.32, "direct_absorption_at_589_nm_per_μm": 9.8, "efficiency_of_an_ideal_solar_cell_0.5_μm_thick_by_direct_absorption_percent": 26.2}, "structure": {"cell": {"a": 3.852, "b": 11.745, "c": 8.1}, "sites": [["Pa", "4c", 0, 0.2517, 0.25], ["S", "8f", 0, 0.1484, 0.5636], ["Cl", "4c", 0, 0.5833, 0.25]], "relaxed_in": "r²SCAN+rVV10", "starting_structure": "a calculated one from the Alexandria database"}, "ground_state": {"method": "r²SCAN+rVV10", "program": "dft", "energy_above_hull_meV_per_atom": 8, "magnetic_order": "none"}, "notes_on_the_results": {"notes": ["Every transition is moved up by 0.71 eV, which makes the least direct gap 1.36 eV, as in HSE06. The band gap in HSE06 is 1.15 eV, and without phonons nothing is absorbed between the two.", "The transition across r²SCAN+rVV10's least direct gap, at Γ, is weak: its Kane energy 2|p|²/m is 0.40 eV, as a mean over polarisations (0.00 along a, 0.00 along b and 1.2 along c). The first transition at that point whose mean Kane energy is 1 eV or more lies 2.57 eV higher.", "Some polarisation reaches 1 per μm at 1.36 eV, and at 1.86 eV all of them do, a spread of 0.51 eV. By axis, it is first reached at 1.49 eV along a, 1.86 eV along b and 1.36 eV along c.", "Up to 8 eV, the mean ε₂, smoothed by 0.1 eV, has peaks of 13 at 3.0 eV, 4.2 at 5.7 eV and 7.2 at 7.8 eV.", "Light of 589 nm lies above the direct gap, so the index there is the real part of a complex one, which we haven't tested and which can change fast with the wavelength. The mean index rises by 0.1370 from 656 to 486 nm, for an Abbe number of 16.9, which doesn't count, since the crystal absorbs at or near those wavelengths.", "The mean indices, the absorption, its onsets and the efficiency are from n and k averaged over the three principal polarisations, whose permittivities are the eigenvalues of the complex tensor. The electronic permittivity is the mean of those eigenvalues in the static limit, and so needn't be the mean index squared. At 589 nm the three polarisations have indices of 2.83, 3.43 and 3.69, and coefficients 4πk/λ of 2.3, 7.3 and 20 per μm. Where the polarisations differ much, a real film or powder can be far from their mean, depending on its grains' size and orientation.", "Sunlight (AM1.5G) offers 42.6 mA/cm² above the band gap of 1.15 eV, of which a film 500 nm thick on a mirror, with no reflection at its front, absorbs 33.6 by direct transitions. With only the radiative loss of a perfect absorber with that gap, a film's efficiency would be 26.2%. That is as uncertain as the absorption near the edge.", "The shift exceeds the gap that it corrects, so the strength of the absorption near the edge is uncertain. Local fields would lower the index and the absorption most for light polarised perpendicular to its layers. In our tests on four layered semiconductors, that index less the one within the layers was 0.2 to 0.6 too high, so a large birefringence may be half the real one, and a small one many times too small or of the wrong sign. If p, d or f levels of Pa form a band edge, spin–orbit coupling mixes them, which can brighten a weak or forbidden transition, though not one that parity forbids, and can shrink the spread between polarisations. r²SCAN+rVV10 misplaces the f levels of Pa, so the transitions from or to them are unreliable.", "Spin–orbit coupling, which is left out, narrows the least direct gap by 0.13 eV, and may move the onsets by as much.", "The remaining notes are on the crystal's structure and ground state.", "In r²SCAN+rVV10, a gap as narrow as this crystal's is often half the real one, or less."]}, "run_times": {"this_property": ["HSE06 single point with band energies (8 atoms, 96 k-points, bands at 4 k-points): 77 s on 16 vCPUs (Intel Xeon).", "r²SCAN+rVV10 single point with independent-particle optics (8 atoms, 162 k-points, 91 bands, k·p interpolation between the k-points): 71 s on 4 vCPUs (Intel Xeon).", "r²SCAN+rVV10 single point with independent-particle optics (8 atoms, 162 k-points, 1 k-point for the optics, 37 empty bands): 34 s on 4 vCPUs (Intel Xeon).", "Together these used 28 vCPU-minutes."]}}